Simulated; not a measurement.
{"formula": "ZrC5H5Br3", "space_group": "P-1", "property": "Bader charges", "method": {"name": "r²SCAN+rVV10, with Bader's analysis of the density", "program": "our DFT code", "known_error": "In our tests on over 100 crystals, our DFT code's and VASP's mean charges of an element differed by 0.01 e in the median, and by about 0.3 e at most, in perchlorates, where our DFT code's match a calculation with all the electrons."}, "notes": ["A Bader charge is not an oxidation state: in a salt it's usually smaller, and in an alloy it also counts how the atoms share the space.", "Our own script averages the atoms' charges, and gives any maximum of the density on a bond between two like atoms of a non-metal or metalloid to those atoms.", "The remaining notes are on the crystal's structure and ground state.", "The gap in r²SCAN+rVV10 is typically 20 to 30% too narrow, by our tests."], "structure": {"cell": {"a": 6.6, "b": 7.124, "c": 9.042, "alpha": 100.47, "beta": 92.26, "gamma": 102.87}, "sites": [["Zr", "2i", 0.2199, 0.4265, 0.3356], ["C", "2i", 0.0645, 0.8766, 0.7606], ["C", "2i", 0.083, 0.2945, 0.0643], ["C", "2i", 0.0909, 0.7377, 0.8496], ["C", "2i", 0.1262, 0.0724, 0.2092], ["C", "2i", 0.2188, 0.1796, 0.1022], ["H", "2i", 0.1105, 0.3907, 0.9843], ["H", "2i", 0.1719, 0.9346, 0.6843], ["H", "2i", 0.1913, 0.9702, 0.2593], ["H", "2i", 0.2219, 0.6703, 0.8517], ["H", "2i", 0.3673, 0.1755, 0.0572], ["Br", "2i", 0.0425, 0.322, 0.5987], ["Br", "2i", 0.4357, 0.6779, 0.1919], ["Br", "2i", 0.4684, 0.7241, 0.5783]], "relaxed_in": "r²SCAN+rVV10", "starting_structure": "a measured one from the Crystallography Open Database"}, "values": {"mean_charges_e": {"Zr": 2.16, "C": -0.17, "H": 0.11, "Br": -0.61}, "mean_basin_volumes_Å3": {"Zr": 12.7, "C": 10.5, "H": 6.2, "Br": 35.2}}, "ground_state": {"method": "r²SCAN+rVV10", "program": "our DFT code", "energy_above_hull_meV_per_atom": 88, "magnetic_order": "none"}, "run_times": {"this_property": ["Our DFT code, r²SCAN+rVV10 single point with Bader charges (28 atoms, 100 k-points): 22 s on 16 vCPUs (AMD EPYC)."]}}